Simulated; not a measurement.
{"formula": "CaLaAgF6", "space_group": "P3", "property": "effective masses", "method": {"name": "r²SCAN without spin–orbit coupling or phonons, as the bare bands' conductivity masses, averaged over each edge's carriers at 300 K", "program": "The DFT code and BoltzTraP2 26.3.1", "known_error": "We have no test on bands as narrow as its holes', whose masses depend strongly on the functional, and whose real carriers often hop as small polarons, while in our tests the electrons' masses of 12 semiconductors were 8% off HSE06's."}, "notes": ["A carrier's mass is the harmonic mean over directions.", "The distance to the next band is the least at one k-point, among the states within 0.1 eV of the edge.", "Spin–orbit coupling splits a degenerate valence top, and can make the holes' density-of-states mass lighter.", "The remaining notes are on the crystal's structure and ground state.", "r²SCAN puts Cu's and Ag's filled d levels too high, so such a compound's gap is typically 1 to 2 eV too narrow, and can close."], "structure": {"cell": {"a": 6.218, "c": 3.694}, "sites": [["Ag", "1a", 0, 0, 0], ["Ca", "1b", "1/3", "2/3", 0.398], ["La", "1c", "2/3", "1/3", 0.8902], ["F", "3d", 0.0885, 0.6808, 0.8964], ["F", "3d", 0.3902, 0.0828, 0.3924]], "relaxed_in": "r²SCAN", "starting_structure": "a calculated one, made by putting other elements into a structure from the Materials Project or the Crystallography Open Database and relaxing it with the learned potential PET-OMat"}, "values": {"electron_mass_mₑ": 0.75, "electron_masses_by_direction_mₑ": {"in the ab plane": 0.74, "along c": 0.78}, "electron_density_of_states_mass_mₑ": 0.73, "effective_density_of_conduction_states_at_300_K_per_cm3": 1.6e+19, "conduction_bottom_at": "Γ", "distance_to_the_next_conduction_band_eV": 1.35, "hole_mass_mₑ": 23, "hole_masses_by_direction_mₑ": {"in the ab plane": 22, "along c": 25}, "hole_density_of_states_mass_mₑ": 23, "effective_density_of_valence_states_at_300_K_per_cm3": 2.8e+21, "valence_top_at": "A", "distance_to_the_next_valence_band_eV": 0.0}, "ground_state": {"method": "r²SCAN", "program": "dft", "energy_above_hull_meV_per_atom": 15, "magnetic_order": "none"}, "notes_on_the_results": {"notes": ["Two bands meet at the valence top."]}, "run_times": {"this_property": ["r²SCAN single point with band energies, 3 runs (9 atoms, 72 k-points): from 13 s (bands at 94 k-points) to 14 s (bands at 60 k-points) on 4 vCPUs (AMD EPYC), summing to 41 s.", "r²SCAN single point with band energies, 2 runs (9 atoms, 72 k-points, bands at 320 k-points): 10 to 14 s each on 16 vCPUs (AMD EPYC).", "BoltzTraP2, band interpolation and Boltzmann transport (9 atoms, 4 bands, 227 irreducible k-points): 6 s on 4 vCPUs (AMD EPYC).", "Together these used 9.5 vCPU-minutes."]}}